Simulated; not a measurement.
{"material": "amorphous Zr₅₃Ta₄₇ oxide", "family": "optical oxide films and glasses", "design": {"base": "Zr", "second": "Ta", "second_percent": 47, "third": null, "third_percent": 0, "fourth": null, "fourth_percent": 0}, "nominal_atomic_percent": {"O": 69.09, "Ta": 14.53, "Zr": 16.38}, "method": "One cell of this glass, which learned potentials quenched from the melt and DFT then relaxed. One cell's values scatter about the glass's. Springs kept the hot anions from pairing. So fast a quench leaves more disorder than a real glass has, and the composition may really crystallise or unmix. VASP then calculated the cells in r²SCAN+rVV10 at one k-point, without spin. A cell counts as relaxed if no force is over 0.15 eV/Å. A learned potential proposes how the ions follow a strain or a field, and directions in which it slides are pinned. That can leave one cell's modulus a fifth too high. The moduli are Voigt's averages, an upper bound. Neighbours are counted within 1.32 times the cation's usual distance to its three nearest anions, and their means are over the cations. The mean bond length averages each kind of bond's median. The formation energy is from the elements' crystals and molecules, whose runs had their own cutoff and k-meshes, with no correction. The electrons' responses are plain r²SCAN's. The spectrum is of independent electrons on a finer mesh, with the empty bands raised by HSE06's shift. Tauc's line is fitted where α is 30,000 to 200,000 per cm, and no gap is given where it ends well below the cells' lowest transitions. The index is at 633 nm, from ε∞ in a finite field, with that spectrum's dispersion.", "check_against_measurements": {"summary": "Against measurements on dense films and bulk glasses of oxides and oxynitrides, this method's mean error, and its root-mean-square error in a change, were: density 1% low and 5% (45 cases); Young's modulus 18% low and 21% (29 cases); index 1% high and 3% (34 cases); dielectric constant κ 3% low and 37% (76 cases); Tauc gap 13% low and 23% (31 cases, and 1 with no value). Over amorphous materials of all sorts, they were 1% high and 2% for 50 bond lengths, and 1% high and 13% for 53 coordination numbers. No formation energy or thermal conductivity was compared.", "properties": {"density": {"bar": "met", "least_change_taken_as_resolved": "12%"}, "Young's modulus": {"bar": "missed, with an error in a change of 21% (23% among films), against a bar of 11% and 64% for predicting no change", "least_change_taken_as_resolved": "26%"}, "refractive index": {"bar": "missed, with an error in a change of 4.1% among films, against a bar of 3.5% and 19% for predicting no change", "least_change_taken_as_resolved": "7%"}, "dielectric constant κ": {"bar": "missed, with an error in a change of 37% (45% among films), against a bar of 15% and 90% for predicting no change", "least_change_taken_as_resolved": "57%"}, "Tauc gap": {"bar": "missed, with an error in a change of 23%, against a bar of 9% and 39% for predicting no change", "least_change_taken_as_resolved": "26%"}, "mean bond length": {"bar": "missed, with an error in a change of 2.7% among films, against a bar of 2% and 22% for predicting no change", "least_change_taken_as_resolved": "4%"}, "mean coordination number": {"bar": "missed, with an error in a change of 13% (15% among films), against a bar of 10% and 69% for predicting no change", "least_change_taken_as_resolved": "17%"}}}, "known_limit": "In the comparison with measurements, five of nine films with much La or Zr had a calculated κ of 1.6 to 1.8 times the measured one, though two of LaLuO₃ had a third too little. So a rise in κ that comes from adding either may not be real.", "atoms_in_the_cell": {"O": 67, "Ta": 14, "Zr": 16}, "density_g_per_cm3": 6.585, "youngs_modulus_gpa": 104.56, "mean_coordination": 6.0, "mean_bond_length_angstrom": 2.054, "formation_energy_ev_per_atom": -3.332, "static_dielectric_constant": 19.016, "refractive_index": 2.129, "tauc_gap_ev": 4.954, "bulk_modulus_gpa": 93.0, "shear_modulus_gpa": 39.829, "electronic_dielectric_constant": 4.365, "hse06_gap_between_levels_at_gamma_ev": 4.959, "failures": [], "structure_from_the_learned_potential": {"cubic_cell_side_angstrom": 10.865, "positions_angstrom": {"O": [[10.177, 4.993, 3.325], [0.477, 8.219, 9.034], [6.886, 3.825, 8.909], [0.501, 1.728, 8.145], [0.444, 4.005, 9.574], [7.036, 3.574, 4.602], [1.739, 10.452, 9.91], [9.502, 6.237, 0.048], [2.238, 0.451, 2.132], [9.497, 6.571, 5.546], [2.761, 7.476, 3.135], [10.554, 5.878, 7.974], [2.264, 6.805, 7.352], [10.076, 10.68, 6.183], [5.296, 7.285, 8.126], [5.08, 9.818, 3.086], [2.582, 5.282, 9.705], [2.068, 3.924, 7.002], [6.346, 1.476, 9.812], [4.476, 6.945, 1.101], [1.322, 8.813, 1.178], [4.274, 5.276, 5.367], [8.081, 6.037, 8.677], [3.772, 4.098, 1.034], [2.71, 10.726, 4.655], [7.379, 7.054, 3.501], [5.848, 5.813, 10.13], [8.598, 8.596, 10.782], [9.114, 3.222, 7.967], [6.27, 1.547, 2.876], [5.872, 2.469, 6.789], [4.518, 2.247, 4.529], [5.355, 4.869, 2.991], [3.054, 8.065, 10.158], [6.44, 3.585, 0.717], [10.555, 10.386, 3.584], [6.861, 0.053, 7.954], [10.257, 7.588, 2.717], [2.948, 2.528, 9.903], [1.514, 5.763, 4.781], [9.997, 3.75, 5.577], [5.424, 0.052, 5.563], [8.098, 1.537, 6.314], [0.913, 8.353, 5.0], [3.566, 8.646, 6.29], [5.149, 7.489, 4.443], [9.372, 2.135, 2.98], [3.272, 1.53, 6.905], [0.589, 1.794, 4.897], [5.983, 9.401, 10.384], [10.119, 10.66, 1.011], [4.546, 4.48, 7.847], [9.029, 3.244, 0.042], [7.802, 9.195, 2.464], [7.676, 0.487, 0.862], [7.651, 0.009, 4.39], [7.224, 8.642, 5.676], [7.006, 5.441, 6.471], [1.639, 10.259, 6.966], [4.494, 1.082, 1.092], [0.655, 1.784, 0.063], [8.886, 1.066, 9.108], [8.604, 9.072, 8.257], [3.784, 10.293, 8.307], [1.164, 3.245, 2.269], [7.274, 5.91, 1.266], [1.561, 5.814, 1.161]], "Ta": [[6.511, 1.838, 4.84], [10.759, 3.18, 3.597], [10.221, 2.411, 9.732], [0.811, 10.214, 5.064], [3.786, 10.529, 6.372], [1.552, 5.242, 8.204], [2.496, 7.338, 1.309], [5.996, 5.535, 8.147], [7.23, 2.081, 8.154], [10.791, 6.584, 4.22], [5.26, 5.12, 1.201], [6.523, 8.832, 3.934], [1.093, 10.654, 0.827], [6.195, 1.704, 0.865]], "Zr": [[8.864, 0.155, 2.607], [7.69, 10.247, 9.844], [3.925, 3.384, 6.259], [1.912, 3.782, 0.301], [8.083, 10.175, 6.536], [8.607, 7.419, 1.655], [6.238, 5.684, 4.533], [9.552, 7.519, 9.254], [2.213, 8.708, 8.304], [4.067, 0.637, 3.076], [2.402, 1.132, 8.748], [3.14, 7.001, 5.116], [4.999, 7.802, 10.054], [7.996, 4.903, 10.524], [10.209, 1.918, 6.507], [9.072, 5.092, 6.859]]}}, "structure_relaxed_by_dft": {"cubic_cell_side_angstrom": 10.85, "positions_angstrom": {"O": [[10.158, 4.996, 3.32], [0.464, 8.228, 9.009], [6.87, 3.835, 8.881], [0.514, 1.714, 8.163], [0.434, 3.998, 9.563], [7.086, 3.578, 4.583], [1.747, 10.441, 9.912], [9.47, 6.219, 0.065], [2.223, 0.466, 2.143], [9.494, 6.558, 5.527], [2.708, 7.417, 3.124], [10.535, 5.869, 7.979], [2.253, 6.775, 7.342], [10.083, 10.664, 6.163], [5.246, 7.288, 8.129], [5.067, 9.804, 3.033], [2.584, 5.274, 9.712], [2.048, 3.88, 7.005], [6.343, 1.487, 9.786], [4.435, 6.926, 1.099], [1.319, 8.805, 1.179], [4.298, 5.267, 5.368], [8.053, 6.042, 8.659], [3.764, 4.047, 1.06], [2.727, 10.716, 4.655], [7.368, 7.061, 3.5], [5.825, 5.809, 10.115], [8.536, 8.568, 10.768], [9.111, 3.221, 7.956], [6.246, 1.573, 2.856], [5.884, 2.46, 6.749], [4.526, 2.255, 4.53], [5.355, 4.847, 2.997], [3.029, 8.04, 10.139], [6.418, 3.589, 0.696], [10.583, 10.396, 3.532], [6.84, 0.055, 7.932], [10.243, 7.596, 2.709], [2.929, 2.529, 9.88], [1.515, 5.714, 4.79], [10.01, 3.742, 5.58], [5.438, 0.007, 5.482], [8.109, 1.533, 6.311], [0.905, 8.347, 4.989], [3.556, 8.618, 6.267], [5.14, 7.483, 4.424], [9.388, 2.138, 2.969], [3.317, 1.505, 6.902], [0.614, 1.771, 4.912], [5.955, 9.433, 10.362], [10.075, 10.617, 0.961], [4.53, 4.46, 7.85], [8.985, 3.23, 0.039], [7.789, 9.201, 2.47], [7.663, 0.504, 0.854], [7.667, 0.063, 4.375], [7.224, 8.64, 5.664], [6.998, 5.442, 6.463], [1.664, 10.261, 6.953], [4.472, 1.05, 1.073], [0.638, 1.796, 0.124], [8.877, 1.072, 9.073], [8.61, 9.072, 8.25], [3.797, 10.247, 8.3], [1.205, 3.246, 2.32], [7.225, 5.907, 1.274], [1.487, 5.786, 1.145]], "Ta": [[6.539, 1.846, 4.823], [10.757, 3.192, 3.625], [10.208, 2.407, 9.738], [0.823, 10.225, 5.039], [3.815, 10.491, 6.364], [1.549, 5.212, 8.208], [2.452, 7.303, 1.282], [5.975, 5.54, 8.133], [7.225, 2.088, 8.141], [10.804, 6.592, 4.208], [5.24, 5.111, 1.208], [6.498, 8.85, 3.928], [1.081, 10.649, 0.832], [6.165, 1.704, 0.859]], "Zr": [[8.86, 0.167, 2.58], [7.676, 10.247, 9.835], [3.919, 3.376, 6.253], [1.914, 3.77, 0.331], [8.087, 10.149, 6.543], [8.576, 7.407, 1.667], [6.246, 5.678, 4.523], [9.53, 7.507, 9.257], [2.21, 8.676, 8.277], [4.058, 0.651, 3.076], [2.423, 1.11, 8.731], [3.141, 6.971, 5.097], [4.99, 7.812, 10.062], [7.956, 4.895, 10.517], [10.213, 1.912, 6.522], [9.062, 5.096, 6.85]]}}, "run_times": ["melt and quench on the learned potential PET-MAD-S 1.6 (with VASP's single points, to correct its pressure), 6 runs (97 atoms): 6,082 to 6,487 s each on 4 vCPUs (AMD EPYC, Intel Xeon).", "r²SCAN+rVV10 relaxation in VASP, 6 runs (97 atoms): 299 to 1,102 s each on 16 vCPUs (AMD EPYC, Intel Xeon).", "r²SCAN response to a field in VASP, 4 runs (97 atoms): 946 to 2,533 s each on 16 vCPUs (AMD EPYC, Intel Xeon).", "r²SCAN+rVV10 force constants in VASP, 4 runs (97 atoms): 512 to 676 s each on 16 vCPUs (AMD EPYC).", "r²SCAN+rVV10 elastic constants in VASP, 6 runs (97 atoms): 746 to 2,002 s each on 16 vCPUs (AMD EPYC, Intel Xeon).", "HSE06 levels in VASP, 4 runs (97 atoms): 162 to 438 s each on 16 vCPUs (AMD EPYC, Intel Xeon).", "r²SCAN optical spectrum in VASP, 4 runs (97 atoms): 579 to 1,403 s each on 16 vCPUs (AMD EPYC, Intel Xeon)."]}